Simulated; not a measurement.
{"formula": "Cs3LiCe2Se6", "space_group": "C2/m", "property": "band gap", "method": {"name": "HSE06, without phonons or spin–orbit coupling, but for the values that name the coupling", "program": "dft", "known_error": "In our three tests on gaps that end in an empty f level, HSE06 without spin–orbit coupling lay 0 to 1.1 eV above the measured optical gap."}, "notes": ["HSE06's band edges were sought on its k-mesh, at points where the ground state's bands lie at or near their edges, and where its own levels pointed to a narrower gap. So a place that symmetry doesn't fix is usually taken from those bands, and is only rough.", "Coordinates of k are in the reciprocal axes of the conventional cell.", "The remaining notes are on the crystal's structure and ground state.", "r²SCAN leaves the 4f electron of trivalent Ce at the Fermi level, which can make an insulator a metal. A partly filled 4f shell has several states in r²SCAN, and a calculation can end in one that is up to 0.1 eV per atom above the lowest."], "caution": "The crystal's structure or ground state is in some doubt; see the notes after the results.", "values": {"band_gap_eV": 2.0, "gap_type": "indirect", "valence_top_at": "near k = (0.39, 0.39, −0.2)", "conduction_bottom_at": "Γ", "least_direct_gap_eV": 2.08, "least_direct_gap_at": "Γ", "band_gap_with_spin_orbit_eV": 1.92}, "structure": {"cell": {"a": 7.392, "b": 12.838, "c": 8.593, "beta": 106.42}, "sites": [["Cs", "2a", 0, 0, 0], ["Cs", "4g", 0, 0.342, 0], ["Li", "2d", 0, 0.5, 0.5], ["Ce", "4h", 0, 0.1671, 0.5], ["Se", "4i", 0.2169, 0, 0.6809], ["Se", "8j", 0.2361, 0.3259, 0.6879]], "relaxed_in": "r²SCAN+rVV10", "starting_structure": "a calculated one from the Alexandria database"}, "ground_state": {"method": "r²SCAN+rVV10", "program": "dft", "energy_above_hull_meV_per_atom": 46, "band_gap_eV": 1.22, "magnetic_order": "none"}, "notes_on_the_results": {"notes": ["The gap with spin–orbit coupling is HSE06's, less the 0.08 eV that the coupling takes from the gap in r²SCAN on this structure.", "The remaining notes are on the crystal's structure and ground state.", "Its Ce comes out tetravalent, with no moment, which is doubtful in a compound without N, O, F or Cl: in our tests Ce was trivalent in all 30 such compounds that had a gap and a measured structure, though most of their formulas ask for that. So the real crystal, if it exists, may have moments on Ce, and then a narrower gap or none, whatever the method's usual error."]}, "run_times": {"this_property": ["HSE06 single point with band energies (12 atoms, 45 k-points, bands at 8 k-points): 6.9 min on 16 vCPUs (Intel Xeon).", "r²SCAN single point, 2 runs (12 atoms): 12 s (3×3×3 k-mesh) and 33 s (100 k-points) on 4 vCPUs (Intel Xeon).", "r²SCAN single point with band energies, 2 runs (12 atoms, 3×3×3 k-mesh): 7 s (bands at 77 k-points) and 9 s (bands at 50 k-points) on 16 vCPUs.", "r²SCAN single point with band energies (12 atoms, 3×3×3 k-mesh, bands at 34 k-points): 30 s on 4 vCPUs (Intel Xeon).", "r²SCAN+SOC single point with band energies (12 atoms, 3×3×3 k-mesh, with a search for the band edges over many further k-points): 27 s on 16 vCPUs (Intel Xeon).", "Together these used 2.1 vCPU-hours.", "Of these, the runs added for a study of the band edges with spin–orbit coupling (methods run: r²SCAN, r²SCAN+SOC) used 16 vCPU-minutes.", "A calculation may also rest on runs that weren't added for it."]}}